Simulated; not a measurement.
{"formula": "AgPbAsS3", "space_group": "P2_1/c", "property": "point defect", "of": {"defect": "Ag on Pb's site"}, "method": {"name": "r²SCAN supercell at one k-point, searched from several starting structures in PBEsol, corrected for its size, and set against HSE06's band edges", "program": "VASP 6.6.1, with our DFT code for the band edges and the permittivity, and pydefect 0.10.1 for the correction"}, "notes": ["Charges from +3 to −3 were calculated, in a supercell of 48 atoms whose images lie 9.6 Å apart. There, at one mean-value k-point, away from Γ, VASP relaxed 25 defect structures with PBEsol, and then, with r²SCAN, the best at each charge that the defect held. A relaxation stops, often at its first step in the second functional, once it is predicted to gain under 4 meV more in the first or 8 meV in the second, and that gain is counted. One that runs out of steps may have up to 50 meV left. The size correction (after Kumagai and Oba) uses a static permittivity of 19 to 32 by axis.", "The band edges are HSE06's, by our DFT code, 2.1 eV apart. Aligned by the mean electrostatic potential, HSE06's valence-band top lies 0.37 eV below r²SCAN's, and its conduction-band bottom 0.14 eV above r²SCAN's, whose gap is 1.58 eV with the supercell's settings. These values leave out spin–orbit coupling, which narrows the ground state's gap by 0.20 eV. Unless it is said below, a deep level stays put while those edges move, so its depth changes by that edge's shift.", "Only the nearest neighbours are listed, so longer bonds may be left out.", "The remaining notes are on the crystal's structure and ground state.", "r²SCAN puts Cu's and Ag's filled d levels too high, so such a compound's gap is typically 0.6 to 1.1 eV too narrow, and can close.", "With spin–orbit coupling a gap in r²SCAN is usually too narrow, so it needn't be nearer the real one than the gap without."], "caution": "Some of these results are doubtful; see the notes after them.", "values": {"stable_charges": null, "transition_levels": null, "formation_energy_with_fermi_level_at_valence_band_top_eV": null, "formation_energy_with_fermi_level_in_mid_gap_eV": null}, "structure": {"cell": {"a": 6.045, "b": 12.667, "c": 7.417, "beta": 90.12}, "sites": [["Ag", "4e", 0.1931, 0.2367, 0.3909], ["Pb", "4e", 0.2581, 0.5877, 0.3393], ["As", "4e", 0.2729, 0.5937, 0.8488], ["S", "4e", 0.0958, 0.1277, 0.6556], ["S", "4e", 0.2794, 0.0497, 0.1636], ["S", "4e", 0.381, 0.7159, 0.6434]], "relaxed_in": "r²SCAN", "starting_structure": "a measured one from the Crystallography Open Database"}, "ground_state": {"method": "r²SCAN", "program": "our DFT code", "energy_above_hull_meV_per_atom": 0, "magnetic_order": "none"}, "notes_on_the_results": {"notes": ["The defect's levels aren't settled, since at a charge of +3, +1, −2 and −3 the whole cell rearranged. Started from the same rearrangement, the perfect supercell gains nothing that matters in PBEsol, so the rearrangement is the defect's own, and reaches too far for this cell.", "The study goes on without counting those runs of the defect, so none of the numbers below is settled. That leaves no calculated state at a charge of +3, −2 and −3, though one there may be stable. It may lie far lower, so any formation energy below may be far too high, and any charge beyond those that were calculated is a guess. As the Fermi level rises through the gap, the defect's charge goes from 0 to −1. (0/−1) is shallow: no deeper state of its hole was found, and a hydrogen-like model with a calculated band mass of 1.1 free-electron masses binds it by roughly 0.027 eV.", "At a charge of −1, it has 3 S at 2.55 to 2.66 Å and 1 Ag at 3.09 Å, where Pb had 6 S at 2.84 to 3.29 Å (of which 3 S are now 3.26 to 4.00 Å away), and lies 0.9 Å off the site.", "Formation energy, not settled: 0.03 eV with the Fermi level in mid-gap (1.04 eV at the valence-band top and −1.02 eV at the conduction-band bottom), under the conditions of growth that favour the defect most, with chemical potentials, counted from the elements at 0 K, of −0.25 eV for Ag and −1.37 eV for Pb, in equilibrium with solid AgAsS₂ from the Materials Project and solid Ag₃AsS₄ from the Materials Project. Under the conditions that favour it least, it costs 0.19 eV more. Where the energy is below zero, the defect would form until it had moved the Fermi level.", "At a charge of +3, +1, 0, −2 and −3 at least one starting structure didn't settle, or rearranged the whole cell, and is left out. Where Ag has a partly filled d or f shell, its levels are less sure, since r²SCAN misplaces such a shell.", "These further numbers aren't settled. States at a charge of +3, +1, −2 and −3 aren't counted, since the whole cell rearranged. If they are counted, then by r²SCAN's own states, at +3, +1, 0, −1, −2 and −3, (+1/−1) lies 0.19 eV above the valence-band top, (−1/−3) lies 0.29 eV below the conduction-band bottom, the uncounted state at a charge of +3 misses being stable by 0.22 eV and the uncounted state at a charge of −2 misses being stable by 0.29 eV. A carrier in a wide orbital is counted from its band edge there, and moves with it from r²SCAN to HSE06. The energy of so spread a hole depends on the cell. At its one k-point, the perfect crystal's highest filled level lies 0.18 eV below the valence-band top.", "The remaining notes are on the crystal's structure and ground state.", "The ground state's band edges weren't searched for again with spin–orbit coupling, so its gap with that may be too wide."], "on_the_method": {"known_error": "This sort of defect wasn't checked systematically, but donors' levels deeper than 0.1 eV were 0.4 eV from measured ones on average, and anion vacancies' 0.6 eV; formation energies were 0.5 eV off for Schottky and Frenkel pairs, nearly all in halides, and a like calculation of neutral oxygen vacancies was 0.8 eV off."}}, "run_times": {"this_property": ["Our DFT code, r²SCAN single point (24 atoms, 18 k-points): 18 s on 4 vCPUs (Intel Xeon).", "Our DFT code, HSE06 single point with band energies (24 atoms, 18 k-points, bands at 3 k-points): 1.7 min on 32 vCPUs (Intel Xeon).", "Our DFT code, r²SCAN single point with band energies (24 atoms, 32 k-points, bands at 4 k-points): 9 s on 16 vCPUs (Intel Xeon).", "Our DFT code, r²SCAN DFPT Γ-point phonons, permittivity and Born charges with their ground state (24 atoms, 36 k-points, further k-points of its own for the field's response): 3.0 min on 16 vCPUs (Intel Xeon).", "pydefect, finite-size charge corrections, 28 runs: 1 to 4 s each on 4 vCPUs, summing to 74 s.", "Its runs, timed or not, include those on the perfect crystal, and any on an element, but not those behind its hull of competing phases."]}}